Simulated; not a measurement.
{"fragment": "Al(N(CH3)2)Br2", "formula": "AlC2H6NBr2", "face": "D0₂₃-ZrAl₃(110)", "about": "Part of a network of reactions for the thermal atomic layer deposition of ZrAl3 on itself. The slab was cut from the crystal at rev-vdW-DF2's lattice (a = 4.007, c = 17.296 Å), and is 8.6 Å thick, with its lowest 57% of atoms held and Al outermost. In rev-vdW-DF2 it had the lowest surface energy of 26 endings of 5 low-index faces that aren't polar, each in its smallest cell, at chemical potentials midway between those of the film's equilibria with its two neighbouring solids. In rev-vdW-DF2's tests of this slab with Cl, CO and an adatom, a finer k-mesh than the energies' moved an energy of adsorption by up to 0.03 eV (1.9%), a wider cell (where the site was the same) by 0.01 eV (0.7%), and more held layers by 0.05 eV (3.6%), where the percentages are of those energies' mean size. The film is taken to be this form of the crystal, though it may grow in another, or be amorphous.", "method": "Plane-wave PAW DFT. rev-vdW-DF2 made the structures and vibrations, from starts that learned potentials proposed, and r²SCAN+rVV10, optB88-vdW and RPBE are single points on those structures. optB88-vdW is close kin to rev-vdW-DF2, so their agreement shows little, and RPBE has no dispersion, so it binds large fragments too weakly. A star marks what is adsorbed. Each fragment is alone in its cell on a clean face, where a film that grows is crowded and rough. Energies are electronic, with no zero-point energy unless they say so. The slab is Al66Zr18, with its lowest 48 atoms held, in a cell of 1.47 nm² by 25 Å, with a dipole correction. Its k-mesh is 2×2 shifted for structures and 3×3 shifted for energies, which are extrapolated from a Gaussian smearing of 0.2 eV. Each energy had a search for lower electronic states. rev-vdW-DF2's also tested for a magnet, and the other methods have spin only where it found one. Free molecules and solids were relaxed in rev-vdW-DF2 too, in cells and meshes of their own, and each method has one cutoff for them and the slab. Atoms count as bonded within 1.22 times the sum of their covalent radii plus 0.1 Å, and hollows of different stacking aren't told apart. Wavenumbers are with the slab held still, so by the reduced mass the stretch of a bond to one of its atoms is too low, by up to about half where that atom is much the lighter.", "search": "The learned potential PET-MAD relaxed 112 starts, which were made by docking it at random sites. It then tried 96 changes to the lowest. Another learned potential relaxed 144 more starts. DFT relaxed 5 of the proposed structures.", "known_errors": ["Against 9 binding energies of H, O and small molecules on Ru, Rh and Ir, derived from measurements, the mean absolute error was 0.33 eV (29% of the mean size) in rev-vdW-DF2, 0.49 (43%) in r²SCAN+rVV10, 0.33 (29%) in optB88-vdW and 0.29 (25%) in RPBE. In rev-vdW-DF2, all of them were too strong. RPBE's error is mostly that of NH₃ and two alkanes, which it binds too weakly or not at all. In rev-vdW-DF2, 7 differences between them of over 0.2 eV (0.61 on average) were 25% off, and 100% had the right sign. So rev-vdW-DF2 missed our pass mark (0.2 eV and 25%, with differences under 50% off and 85% right in sign). Trends between faces are barely tested. No measured case had a halogen, a precursor or a large ligand, or was on Mo or a compound.", "In all 26 whole reactions that were checked against tabulated enthalpies (of metal halides, carbonyls and RuO₄), all four methods put the way from the gaseous precursor to the film too far uphill, by a mean 1.6 to 1.9 eV a molecule (47% to 57% of the mean size). Their spread doesn't show this error, and how it's shared among the steps is unknown.", "A random 75 early fragments were searched again, about three times as hard and from another seed. In rev-vdW-DF2 that found a state over 0.1 eV lower (3% of a mean formation energy) in 6 of them, by at most 0.8 eV. The larger ones among them had had about 50 to 65 starts on PET-MAD, where later ones have 112."], "first_starts_that_became_something_else_on_PET-MAD": {"Al(N(CH3)2)Br* + Br*": 6}, "adsorption_energy_eV": {"reaction": "Al(N(CH3)2)Br2(g) → Al(N(CH3)2)Br2*", "rev-vdW-DF2": -2.77, "r²SCAN+rVV10": -2.9, "optB88-vdW": -2.77, "RPBE": -1.52, "range": "1.38 eV, 55% of their mean size (0.13 eV without RPBE)", "signs": "agree"}, "formation_energy_eV": {"reaction": "Al(solid) + 2 HBr(g) + 2 CH4(g) + NH3(g) → Al(N(CH3)2)Br2* + 3.5 H2(g)", "rev-vdW-DF2": -3.29, "r²SCAN+rVV10": -3.28, "optB88-vdW": -3.58, "RPBE": -1.5, "range": "2.08 eV, 71% of their mean size (0.30 eV without RPBE)", "signs": "agree"}, "desorption": {"about": "Whole, by detailed balance with an ideal gas, assuming that every collision sticks with no barrier, on 15 sites a nm². It may react sooner. The adsorbate's atoms vibrate harmonically on a rigid slab, with imaginary modes and those under 50 cm⁻¹ raised to that, which understates the entropy of what is loosely bound.", "°C": [200, 300, 400], "rev-vdW-DF2_zero_point_change_on_adsorbing_eV": 0.02, "free_energy_of_adsorption_at_10_Pa_eV": {"rev-vdW-DF2": [-1.32, -1.02, -0.74], "r²SCAN+rVV10": [-1.45, -1.16, -0.87], "optB88-vdW": [-1.31, -1.02, -0.73], "RPBE": [-0.07, 0.22, 0.51]}, "log10_rate_constant_per_s": {"rev-vdW-DF2": [-10.3, -5.3, -1.9], "r²SCAN+rVV10": [-11.7, -6.5, -2.9], "optB88-vdW": [-10.3, -5.3, -1.9], "RPBE": [3.0, 5.7, 7.5], "range": [14.7, 12.2, 10.4], "range_without_RPBE": [1.4, 1.2, 1.0]}}, "in_rev-vdW-DF2": {"bonded": "Al to 4 Al and 1 Zr; Br to 1 Al; N to 1 Al", "bonds_to_the_slab_Å": {"Al1–Al(s)": [2.84, 2.97, 3.06, 3.17], "Al1–Zr(s)": [2.87], "Br3–Al(s)": [2.53], "N8–Al(s)": [2.02]}, "own_bonds_Å": {"Al1–Br2": 2.36, "Al1–Br3": 2.6, "Al1–N8": 1.99, "C4–N8": 1.48, "N8–C9": 1.48}, "bader_charge_e": -1.14, "bader_charges_e": {"Al1": 1.34, "Br2": -0.78, "Br3": -0.81, "C4": 0.29, "N8": -1.51, "C9": 0.29}, "work_function_eV": {"clean": 4.21, "with_it": 4.34}, "d_band_centre_of_the_bonded_atoms_when_clean_eV": 1.24, "largest_move_of_a_slab_atom_Å": 0.2, "wavenumbers_cm-1": "21 46 51 66 95 108 123 160 192 201 218 255 275 299 339 356 458 493 880 1016 1073 1088 1136 1203 1385 1413 1415 1432 1435 1449 2892 2907 2958 2971 2989 3006", "poses_and_their_eV_above_it_on_the_structures_mesh": [["Al to 4 Al and 1 Zr; Br to 1 Al; N to 1 Al", 0.0], ["Al to 3 Al and 1 Zr; Br to 1 Al; N to 1 Al", 0.09]], "structure_Å": "Al1 0.00 0.00 1.38; Br2 1.40 1.24 2.82; Br3 -2.25 0.46 2.59; C4 1.55 -2.21 2.57; H5 1.74 -3.29 2.55; H6 2.40 -1.70 2.10; H7 1.48 -1.86 3.61; N8 0.29 -1.91 1.84; C9 -0.81 -2.62 2.52; H10 -0.62 -3.71 2.53; H11 -0.91 -2.28 3.56; H12 -1.77 -2.45 2.01; Zr(s) -0.10 0.30 -1.47; Al(s) -0.58 2.77 -0.03; Al(s) -2.56 0.76 0.09; Al(s) 2.51 -0.21 -0.35; Al(s) 0.45 -2.36 -0.12"}, "run_times": ["a search for a fragment's poses with the learned potential PET-MAD (96 atoms): 582 s on 16 vCPUs (Intel Xeon).", "relaxations with a learned potential, and not DFT (96 atoms): 36 s on one shared H100.", "rev-vdW-DF2 relaxation of a slab, 6 runs (84 to 96 atoms): 34 to 321 s each on 16 vCPUs (AMD EPYC, Intel Xeon).", "rev-vdW-DF2 single point on a slab, with a search for lower electronic states, 4 runs (84 to 96 atoms): 63 to 854 s each on 16 vCPUs (AMD EPYC, Intel Xeon).", "r²SCAN+rVV10 single point on a slab, with a search for lower electronic states, 2 runs (84 to 96 atoms): 99 to 188 s each on 16 vCPUs (AMD EPYC, Intel Xeon).", "optB88-vdW single point on a slab, with a search for lower electronic states, 2 runs (84 to 96 atoms): 56 to 70 s each on 16 vCPUs (AMD EPYC, Intel Xeon).", "RPBE single point on a slab, with a search for lower electronic states, 2 runs (84 to 96 atoms): 31 to 39 s each on 16 vCPUs (AMD EPYC, Intel Xeon).", "rev-vdW-DF2 force constants of an adsorbate by finite differences in the DFT code, 2 runs (96 atoms): 661 to 681 s each on 16 vCPUs (AMD EPYC, Intel Xeon)."]}